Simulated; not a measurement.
{"formula": "Cs2W3O9(TeO3)", "space_group": "P6_3", "property": "the elastic constants, and the bulk, shear and Young's moduli", "method": {"name": "small strains, starting from the crystal as relaxed in vdW-DF3-opt2", "program": "VASP 6.6.1", "run_in": "vdW-DF3-opt2", "as_run": ["VASP strained the relaxed crystal, in vdW-DF3-opt2."], "by_quantity": ["bulk modulus: vdW-DF3-opt2, Hill's mean"], "in_general": "The cell is strained slightly along each independent direction, its atoms are relaxed, and the elastic constants are read from the stresses, in the ground state's own method and magnetic order. The moduli are Hill's means for a dense polycrystal at 0 K. They say how a perfect crystal gives at first, and nothing of when it yields or breaks. Our DFT code, VASP or ABINIT gives the forces and stresses, and our own scripts fit the constants to them. Outside our DFT code they also relax the atoms, and they correct VASP's stress for its cutoff."}, "notes": ["VASP strained the relaxed crystal, in vdW-DF3-opt2."], "caution": "Some of these results are doubtful; see the notes after them.", "structure": {"cell": {"a": 7.362, "c": 12.294}, "sites": [["Cs", "2b", "1/3", "2/3", 0], ["Cs", "2b", "1/3", "2/3", 0.3561], ["W", "6c", 0.1489, 0.338, 0.6629], ["Te", "2a", 0, 0, 0.4219], ["O", "6c", 0.0901, 0.5484, 0.6267], ["O", "6c", 0.1219, 0.248, 0.1727], ["O", "6c", 0.1263, 0.8635, 0.4972], ["O", "6c", 0.1946, 0.3847, 0.8039]], "relaxed_in": "vdW-DF3-opt2", "starting_structure": "a measured one from the Crystallography Open Database"}, "values": {"bulk_modulus_in_GPa": 60, "shear_modulus_in_GPa": 33, "Young's_modulus_in_GPa": 83}, "notes_on_the_results": {"notes": ["Elastic constants in GPa (atoms relaxed under strains of about 1%, x along a and y in the plane of a and b): C₁₁ = 163, C₁₂ = 61.5, C₁₃ = 32.0, C₃₃ = 54.9, C₄₄ = 22.4.", "A polycrystal, by Hill's mean: bulk modulus 60.0 GPa, shear modulus 32.8 GPa, Young's modulus 83.2 GPa, Poisson's ratio 0.27. The crystal is so anisotropic that the mean is only a rough guide, since Reuss's and Voigt's bounds put the bulk modulus between 49.8 and 70.2 GPa."]}, "run_times": {"this_calculation": ["The learned potential PET-OMat, finite-difference Hessian to precondition DFT's relaxation, 5 runs (36 atoms): 11 to 23 s each on 4 vCPUs (Intel Xeon), summing to 80 s.", "VASP, vdW-DF3-opt2 relaxation in a fixed cell for the elastic constants, 5 runs (36 atoms, 48 k-points): from 6.4 min (2 steps) to 70 min (9 steps) on 32 vCPUs, summing to 2.2 h.", "Together these used 71 vCPU-hours."]}}